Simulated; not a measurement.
{"formula": "Ge", "crystal": "Ge", "space_group": "Fd-3m", "property": "how much a point defect lowers the lattice thermal conductivity", "of": {"defect": "Pd on Ge's site", "site": "8a (0.125, 0.125, 0.125)", "charge": 0, "unpaired_electrons": 0, "guest's_distance_from_that_site_in_r²SCAN_Å": 0.13, "masses_amu": {"Pd": 106.4, "Ge": 72.6}, "1e20_per_cm3_as_percent_of_the_atoms": 0.23}, "series": ["Defects on Ge's site in Ge, at a charge of 0, as scatterers of heat", "Pd on Ge's site in Ge, at each charge, as a scatterer of heat", "Pd on Ge's site in different crystals, at a charge of 0, as a scatterer of heat"], "method": {"programs": "VASP 6.6.1 for the forces, phono3py 4.13 for three-phonon scattering and the Boltzmann equation, FourPhonon 1.3 for four-phonon scattering, and our own scripts for the sum over the three lowest branches, isotope scattering (by Tamura's formula), relaxations, force constants and T-matrix", "steps": ["The defect's spin and starting structure were taken from a separate search of ours in VASP, among several structures. By that search's energies in r²SCAN, set against HSE06's band edges, this is its stable charge for Fermi levels from 0 to 0.46 eV above the valence-band top, in a gap of 0.76 eV.", "It was relaxed in r²SCAN in supercells of 64 and 216 sites, and from r²SCAN's structure in HSE06 and in PBEsol in 64, each at that method's own lattice constants. Since one k-point can distort a defect in the small supercell, r²SCAN relaxed it there with 4 symmetric ones, and the force that one alone then leaves was taken out of the other two methods' relaxations. Its distances and stretching constants are given for the large supercell in r²SCAN, and for the small one in the other two.", "In each of those, force constants were calculated for the guest and its first neighbours, and for any far-moved or spin-bearing atoms and their neighbours, by moves of ±0.02 Å, with symmetry used for equivalent atoms. In r²SCAN's small supercell that was done for the nearest 17 atoms, out to about the second neighbours, and every method takes the outer ones' part from there. HSE06 and PBEsol take the change from the small supercell to the large one from r²SCAN. Further out, to about 11 Å, the change in the force constants comes from the defect's strain and the pure crystal's third-order constants.", "Each phonon's rate of scattering is the T-matrix's, which holds to all orders for one defect in an endless crystal (after Mingo and others, 2010). It's averaged over the defect's orientations, multiplied by the concentration, and added to the phonon's other rates. A rate that is given for a frequency is a weighted mean over the phonons within about 12% of it, each scaled to it as the fourth power (or within about 20% and as the square, for the pure crystal's). So near a sharp resonance it can be far from the rate at that very frequency. Mass and bonds interfere, so their separate parts don't add up to the whole. A resonance here is a frequency at which one scattering channel's phase shift rises through an odd multiple of π/2, where that channel scatters as strongly as it can. It may be sharp or very broad, and is counted only if the shift goes on by at least 0.1π before it falls back. The shifts are found with the crystal's spectrum smoothed over about 0.2% of its highest frequency, so a resonance that needs a sharper feature of that spectrum, such as a flat band's edge, isn't counted. In 200 tests on coarser grids of frequencies and wavevectors, 96% gave the same result within 3%. In the others the lowest resonance moved by up to 60%, or was found on only one grid.", "The pure crystal was relaxed in each method, at 0 K and with no thermal expansion. HSE06's was relaxed in r²SCAN with the hybrid's change in the forces and stress added, as found in a supercell of 64 atoms.", "Its harmonic force constants come from moving each atom by ±0.02 Å, in r²SCAN in a supercell of 216 atoms. HSE06's and PBEsol's are those, plus the method's own difference from r²SCAN in 64 atoms. Each supercell has one k-point, away from Γ, and a cutoff of 420 eV. The host's Ge has its d shell in the PAW core.", "Its third- and fourth-order constants were fitted to the forces in small, randomly shaken supercells, in r²SCAN and in PBEsol. HSE06 has no fit of its own. It takes r²SCAN's, with the third order multiplied by 1.01, the ratio of the two methods' cubic forces in one shaken supercell.", "The conductivity is the lattice's alone, with three-phonon, four-phonon and natural isotope scattering, and is a mean over directions unless one is named. Relaxation times were summed over a mesh of 29,791 wavevectors, except in the three lowest branches, which our own script summed over 6,000 distinct ones that crowd towards Γ. There the three- and four-phonon rates are interpolated, with the three-phonon ones near Γ calculated on meshes two and four times as fine. For longer waves than were calculated, both are taken to fall as the square of the frequency. What the full solution of the Boltzmann equation adds to the relaxation times' result was taken from a mesh of 9,261 wavevectors, and the tunnelling between branches was added."], "known_error": "This method missed our pass mark against measurements at 300 K. For 11 impurities that give few free carriers, r²SCAN's added thermal resistivity is typically off by a factor of 1.6, either way, where the mark was 1.5. The worst three are off by 2.5 to 3, and the conductivity itself typically by 22%. Of 21 pairs of their samples that differ clearly, 15 are in the right order. A twelfth impurity gave no result. The change in the force constants is cut off beyond the nearest atoms, in every method alike. Against r²SCAN's own forces for a frozen sound wave, on ten dopants, that put the bonds' part of the scattering off by about 10% in the middle of the acoustic band, and by a typical factor of 1.5 (2.7 at worst) at the lowest frequencies tested, either way. Against published calculations of 12 defects, r²SCAN's added resistivity is within 40% for nine. For three shallow dopants it's about two to four times smaller than theirs, which we haven't explained."}, "results": {"r²SCAN": {"mean_conductivity_at_300_K_W_per_m_K": {"pure": 57.9, "1e17 per cm³": 55.9, "1e18 per cm³": 49.8, "1e19 per cm³": 37.2, "1e20 per cm³": 17.3, "1e21 per cm³": 4.27}, "defects_per_cm3_that_lower_it_by": {"a tenth": 5.3e+17, "half": 2.7e+19}, "with_1e20_defects_per_cm3": {"fall_at_300_K_percent": 70, "added_thermal_resistivity_at_300_K_m_K_per_kW": 41, "conductivity_at_300_K_with_part_of_the_scattering_W_per_m_K": {"the change of mass alone": 53.6, "the change of the bonds alone": 18.4}, "other_conductivities_W_per_m_K": {"at 200 K": {"pure": 90.7, "with_defects": 20.8}, "at 400 K": {"pure": 42.4, "with_defects": 14.8}, "at 600 K": {"pure": 27.0, "with_defects": 11.5}, "with boundaries that limit free paths to 20 nm, at 300 K": {"pure": 8.64, "with_defects": 6.12}, "with boundaries that limit free paths to 100 nm, at 300 K": {"pure": 19.9, "with_defects": 10.7}, "with boundaries that limit free paths to 1000 nm, at 300 K": {"pure": 37.5, "with_defects": 14.2}}, "below_which_half_of_the_heat_is_carried_by_relaxation_times_at_300_K": {"frequency_THz": {"pure": 1.7}, "free_path_nm": {"pure": 270}}, "mean_scattering_rates_of_phonons_at_300_K_per_ns": {"0.5 THz": {"by_the_defects": 16, "by_their_mass_alone": 0.0024, "by_their_bonds_alone": 15, "in_the_pure_crystal": 0.72}, "1 THz": {"by_the_defects": 290, "by_their_mass_alone": 0.047, "by_their_bonds_alone": 320, "in_the_pure_crystal": 3.2}, "1.5 THz": {"by_the_defects": 34, "by_their_mass_alone": 0.39, "by_their_bonds_alone": 37, "in_the_pure_crystal": 8.7}, "2 THz": {"by_the_defects": 72, "by_their_mass_alone": 3.9, "by_their_bonds_alone": 55, "in_the_pure_crystal": 21}, "3 THz": {"by_the_defects": 81, "by_their_mass_alone": 5.0, "by_their_bonds_alone": 78, "in_the_pure_crystal": 58}, "4 THz": {"by_the_defects": 19, "by_their_mass_alone": 1.8, "by_their_bonds_alone": 15, "in_the_pure_crystal": 55}}}, "lowest_resonance": {"frequency_THz": 0.7}, "the_guest's_neighbours": [{"to": "1 Ge", "distance_Å": 2.39, "stretching_constant_eV_per_Å2": 7.3}, {"to": "1 Ge", "distance_Å": 2.39, "stretching_constant_eV_per_Å2": 7.9}, {"to": "2 Ge", "distance_Å": 2.41, "stretching_constant_eV_per_Å2": 6.2}], "Ge's_neighbours_in_the_pure_crystal": [{"to": "4 Ge", "distance_Å": 2.46, "stretching_constant_eV_per_Å2": 6.8}], "principal_stiffnesses_against_moving_that_atom_alone_eV_per_Å2": {"Pd": [9.2, 9.6, 14.2], "Ge in the pure crystal": [11.7, 11.7, 11.7]}}, "HSE06": {"no_result": "Set in the endless crystal, the defect's force constants in HSE06 leave one distortion unstable, though the supercell showed no clear instability. So it lies too near an instability for harmonic scattering rates."}, "PBEsol": {"no_result": "By the symmetry of its structure in PBEsol, some of the guest's principal stiffnesses should be equal, but they came out 45% apart. So the force constants that PBEsol takes from r²SCAN don't fit that structure, and no values are given."}}, "agreement": "Fewer than two methods gave a result, so there's nothing to compare.", "structure": {"host": {"cell_in_Å": {"r²SCAN": {"a": 5.68}, "HSE06": {"a": 5.675}, "PBEsol": {"a": 5.701}}, "sites_in_r²SCAN": [["Ge", "8a", 0.125, 0.125, 0.125]], "origin_choice": 2, "starting_structure": "a measured one from the Crystallography Open Database"}, "the_guest's_place_in_r²SCAN_as_fractions_of_the_cell": [0.103, 0.127, 0.128], "nearby_atoms_in_r²SCAN_in_Å_from_the_guest_with_x_along_a_and_y_in_the_plane_of_a_and_b": [["Pd", 0.0, 0.0, 0.0], ["Ge", -1.23, 1.46, 1.44], ["Ge", -1.13, -1.49, -1.49], ["Ge", 1.49, -1.4, 1.28], ["Ge", 1.48, 1.29, -1.4], ["Ge", -2.66, -2.81, -0.03], ["Ge", -2.66, -0.03, -2.82], ["Ge", -2.7, 0.05, 2.82], ["Ge", -2.71, 2.84, 0.04], ["Ge", 0.11, -2.82, 2.79], ["Ge", 0.1, 2.8, -2.82], ["Ge", 2.9, 0.0, 2.77], ["Ge", 2.91, 2.79, -0.01], ["Ge", 0.08, 2.9, 2.89], ["Ge", 2.95, -0.02, -2.86], ["Ge", 2.96, -2.86, -0.03], ["Ge", 0.15, -2.93, -2.94]]}, "notes": {"on all the methods": ["These values are for this defect alone, spread at random, with no clusters or precipitates. The higher concentrations may be far more than the crystal can dissolve.", "Spin–orbit coupling is left out.", "In r²SCAN, the added resistivity at 1e20 per cm³ changes by 1.4% without the finest mesh of wavevectors, by relaxation times, and by 9.2% if the second neighbours' own force constants come from the strain alone.", "The pure crystal's band gap closes, or nearly so, at Γ in PBEsol. The supercells' k-points avoid Γ, and have a gap.", "The pure crystal's own force constants and scattering rates were calculated once beforehand, in 178 core-hours, which the runs below leave out."], "on r²SCAN": ["An atom beside the defect is held so loosely that it would move by 0.18 Å (root mean square) along its softest direction at 300 K, against 0.08 Å in the pure crystal. Harmonic force constants describe that poorly, so these values are rough.", "Its own relaxation had first stopped on a saddle point, as its force constants showed. Pushed off that and relaxed again, it ended 0.002 eV lower, and that is the structure used."]}, "run_times": ["r²SCAN relaxation in VASP, 4 runs (64 to 216 atoms): 495 to 1,552 s each on 32 vCPUs (AMD EPYC, Intel Xeon).", "r²SCAN relaxation in VASP (64 atoms): 66 s on 16 vCPUs (AMD EPYC).", "r²SCAN force constants in VASP, 3 runs (64 atoms): 529 to 2,478 s each on 16 vCPUs (AMD EPYC).", "the change in the force constants, and the supercell's stability, 9 runs: 1 to 2 s each on 4 vCPUs (AMD EPYC, Intel Xeon).", "r²SCAN force constants in VASP, 10 runs (216 atoms): 896 to 2,342 s each on 32 vCPUs (AMD EPYC, Intel Xeon).", "the T-matrix, and the Boltzmann equation in phono3py, 2 runs: 263 to 278 s each on 16 vCPUs (AMD EPYC, Intel Xeon).", "the scattering's phase shifts, for any resonances, 2 runs: 84 to 152 s each on 16 vCPUs (Intel Xeon).", "HSE06 relaxation in VASP, 2 runs (64 atoms): 394 to 489 s each on 16 vCPUs (AMD EPYC, Intel Xeon).", "HSE06 force constants in VASP, 2 runs (64 atoms): 1,303 to 1,440 s each on 16 vCPUs (Intel Xeon).", "the T-matrix, and the Boltzmann equation in phono3py, with no result: 32 s on 16 vCPUs (AMD EPYC).", "PBEsol relaxation in VASP, 2 runs (64 atoms): 71 to 110 s each on 16 vCPUs (AMD EPYC).", "PBEsol force constants in VASP, 2 runs (64 atoms): 216 to 287 s each on 16 vCPUs (AMD EPYC, Intel Xeon)."]}